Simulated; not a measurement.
{"fragment": "BH2", "formula": "BH2", "covered_by": "B*, 24 in the cell, or 23.8 a nm²", "face": "Rh(111)", "about": "Part of a network of reactions for the thermal atomic layer deposition of Rh on itself. The slab was cut from the crystal at rev-vdW-DF2's lattice (a = 3.811 Å), and is 6.6 Å thick, with its lowest 50% of atoms held. In rev-vdW-DF2's tests of this slab with Cl, CO and an adatom, a finer k-mesh than the energies' moved an energy of adsorption by up to 0.01 eV (0.6%), a wider cell (where the site was the same) by 0.04 eV (2.1%), and more held layers by 0.06 eV (3.0%), where the percentages are of those energies' mean size. The clean slab has no moment in rev-vdW-DF2, but r²SCAN+rVV10 has a magnetic state that is 3 meV an atom lower, which isn't used.", "method": "Plane-wave PAW DFT in our DFT code. rev-vdW-DF2 made the structures and vibrations, from starts that learned potentials proposed, and r²SCAN+rVV10, optB88-vdW and RPBE are single points on those structures. optB88-vdW is close kin to rev-vdW-DF2, so their agreement shows little. RPBE has no dispersion, so it binds large fragments too weakly, to the slab and to each other. A star marks what is adsorbed. Energies are electronic, with no zero-point energy unless they say so. PET-MAD ran with D3 dispersion. The slab is Rh64, with its lowest 32 atoms held, in a cell of 1.01 nm² by 25 Å, with a dipole correction. Its k-mesh is 2×2 shifted for structures and 3×3 shifted for energies, which are extrapolated from a Gaussian smearing of 0.2 eV. Each energy had a search for lower electronic states. rev-vdW-DF2's also tested for a magnet, and the other methods have spin only where it found one. In a bond or a structure the slab's atoms are marked (s) and the layer's (l), and z is from the slab's highest atom under the layer alone. Atoms count as bonded within 1.22 times the sum of their covalent radii plus 0.1 Å, and hollows of different stacking aren't told apart. Wavenumbers are with the slab held still, so by the reduced mass the stretch of a bond to one of its atoms is too low, by up to about half where that atom is much the lighter. The layer is held still too, so the stretch of a heavy atom's bond to one of its light atoms can be several times too low. The layer serves as the surface. Its atoms stay near their places in the lowest arrangement found in which all touch the slab, and none of the slab's moves by over about 1.8 Å. Each energy is taken against that layer alone. Whatever the equation names is added to the whole layer. Whether such a layer would form, or last at a process's temperature, isn't tested here.", "the_layer_alone_in_rev-vdW-DF2": {"copies_by_their_bonds": {"B to 3 Rh": 8, "B to 6 Rh": 6, "B to 4 Rh": 4, "B to 2 Rh": 3, "B to 5 Rh": 2, "B to 1 Rh": 1}, "contacts_of_bonding_length_between_copies": {"B–B": 23}, "copies_under_a_slab_atom": 8, "it_rebuilds_the_face": "It moves atoms of the slab by up to about 1.7 Å."}, "known_errors": ["Against 9 binding energies of H, O and small molecules on Ru, Rh and Ir, derived from measurements, the mean absolute error was 0.33 eV (29% of the mean size) in rev-vdW-DF2, 0.49 (43%) in r²SCAN+rVV10, 0.33 (29%) in optB88-vdW and 0.29 (25%) in RPBE. In rev-vdW-DF2, all of them were too strong. RPBE's error is mostly that of NH₃ and two alkanes, which it binds too weakly or not at all. In rev-vdW-DF2, 7 differences between them of over 0.2 eV (0.61 on average) were 25% off, and 100% had the right sign. So rev-vdW-DF2 missed our pass mark (0.2 eV and 25%, with differences under 50% off and 85% right in sign). Trends between faces are barely tested. No measured case had a halogen, a precursor or a large ligand, or was on Mo or a compound.", "That check is of clean faces. Among spectators only two values were checked, water's binding among O on Ru and CO's barrier to burning among O on Rh (with 0.44 of a layer, against the measured 0.5), and the mean absolute error was 0.18 eV (20% of the mean size) in rev-vdW-DF2, 0.33 (37%) in r²SCAN+rVV10, 0.18 (21%) in optB88-vdW and 0.27 (30%) in RPBE. These are too few for a pass.", "A lower arrangement may exist. A fragment that is no step's reactant has seldom had such a start.", "Of 161 random states and tops on covered faces, a search twice as long from another seed found one lower by over 0.1 eV for 29 (18%), by 1.12 eV at most, and only a higher one for 25. It found one for 1 of the 2 that had none.", "In 14 random cases with no spin in the narrower cells, VASP's r²SCAN+rVV10 gave the saddles' heights over their two ends within 0.008 eV of this program's on average (1.0% of their mean size), and 0.04 eV at worst."], "search": "The learned potential PET-MAD relaxed 32 starts, and then 16 changes to the lowest. Another learned potential relaxed the lowest again, with more starts. DFT relaxed 5 of the proposed structures.", "reaction": "BH3(g) → BH2* + 0.5 H2(g)", "its_energy_eV": {"covered": {"rev-vdW-DF2": -1.43, "r²SCAN+rVV10": -1.45, "optB88-vdW": -1.24, "RPBE": -1.02, "range": "0.43 eV, 33% of their mean size (0.21 eV without RPBE)", "signs": "agree"}, "clean": {"rev-vdW-DF2": -2.29, "r²SCAN+rVV10": -2.53, "optB88-vdW": -2.11, "RPBE": -1.83}}, "rise_from_the_clean_face_eV": {"rev-vdW-DF2": 0.87, "r²SCAN+rVV10": 1.08, "optB88-vdW": 0.87, "RPBE": 0.81, "range": "0.27 eV, 30% of their mean size (0.21 eV without RPBE)", "signs": "agree"}, "in_rev-vdW-DF2": {"bonded": "B to 4 B; H to 1 B", "bonded_on_the_clean_face": "B to 3 Rh; H to 1 Rh", "bonds_to_the_slab_Å": {"B1–B(l)": [1.72, 1.8, 1.95, 1.97], "H2–B(l)": [1.32]}, "own_bonds_Å": {"B1–H2": 1.34, "B1–H3": 1.2}, "bader_charge_e": -0.31, "bader_charges_e": {"B1": 0.82, "H2": -0.62, "H3": -0.51}, "work_function_eV": {"the_layer_alone": 5.39, "with_it": 5.24}, "structure_Å": "B1 0.00 0.00 1.75; H2 1.29 -0.37 1.73; H3 -0.13 -0.03 2.95; B(l) -1.20 0.69 0.73; B(l) 0.04 1.80 0.96; B(l) -0.65 -1.05 0.44; B(l) 1.54 0.22 0.57"}, "doubts": ["Some of these results are doubtful; see the notes after them."], "notes_on_the_results": {"doubts": ["BH2* moves distant atoms of the slab or the layer by up to 1.18 Å, so its energy may include a change of the face itself.", "In rev-vdW-DF2 4 of 5 starts of BH2* didn't stay as they were. The lowest of those moved an atom of the surface by 1.8 Å, 0.63 eV below the given state, which may be short-lived."]}, "run_times": ["a search for a fragment's layers with the learned potential PET-MAD (88 atoms): 3,239 s on 16 vCPUs (AMD EPYC).", "anneals by molecular dynamics, and relaxations with a learned potential, and not DFT (88 atoms): 125 s on one shared H100.", "relaxations with a learned potential, and not DFT, 2 runs (88 to 91 atoms): 2 to 12 s each on one shared H100.", "rev-vdW-DF2 relaxation of a slab in our DFT code, 10 runs (88 to 91 atoms): 79 to 925 s each on 16 vCPUs (AMD EPYC, Intel Xeon).", "rev-vdW-DF2 single point on a slab in our DFT code, with a search for lower electronic states, 6 runs (88 to 91 atoms): 64 to 324 s each on 16 vCPUs (AMD EPYC, Intel Xeon).", "a search for a fragment's poses with the learned potential PET-MAD (91 atoms): 262 s on 16 vCPUs (Intel Xeon).", "r²SCAN+rVV10 single point on a slab in our DFT code, with a search for lower electronic states, 3 runs (88 to 91 atoms): 173 to 510 s each on 16 vCPUs (AMD EPYC, Intel Xeon).", "optB88-vdW single point on a slab in our DFT code, with a search for lower electronic states, 3 runs (88 to 91 atoms): 52 to 95 s each on 16 vCPUs (AMD EPYC, Intel Xeon).", "RPBE single point on a slab in our DFT code, with a search for lower electronic states, 3 runs (88 to 91 atoms): 45 to 68 s each on 16 vCPUs (AMD EPYC, Intel Xeon).", "rev-vdW-DF2 force constants of an adsorbate by finite differences in our DFT code (91 atoms): 303 s on 16 vCPUs (AMD EPYC)."]}